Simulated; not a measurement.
{"formula": "La2Zr2O7", "space_group": "Fd-3m", "property": "core-level binding energy in X-ray photoemission", "of": {"line": "La 3d5/2"}, "method": {"name": "HSE06 without the valence electrons' spin–orbit coupling, with a core electron taken out of one atom in a supercell of 88 atoms, and the valence electrons relaxed (ΔSCF)", "program": "dft", "known_error": "In our tests without moments, this calculation in HSE06 put 15 measured lines of elements past Ti too low by 0.4 to 2.8 eV, so only differences between one element's crystals should be set against measurements."}, "notes": ["The hole leaves the supercell charged. The DFT code adds 0.42 eV for its periodic images, with the electrons' permittivity of 4.5 that it gives in r²SCAN.", "Counted from the valence band's top, an energy tells as much of that top as of the atom's charge, and a spectrum that is counted from the Fermi level would lie higher.", "A real line of La is often split, since a hole can change the filling of the f shell or couple to it, and this gives only one energy for it.", "The energies are the calculation's own, with no measured line to set their scale. In the supercell, the DFT code's search for a lower state of the electrons was off. Satellites, vibrations and surfaces are left out.", "The remaining notes are on the crystal's structure and ground state.", "The gap in r²SCAN is typically 20 to 30% too narrow, by our tests."], "caution": "The crystal's structure or ground state is in some doubt; see the notes after the results.", "values": {"binding_energy_from_the_valence_band_top_eV": 826.86, "counted_from": "the valence band's top"}, "structure": {"origin_choice": 2, "cell": {"a": 10.814}, "sites": [["La", "16c", 0, 0, 0], ["Zr", "16d", 0.5, 0.5, 0.5], ["O", "8a", 0.125, 0.125, 0.125], ["O", "48f", 0.4184, 0.125, 0.125]], "relaxed_in": "r²SCAN", "starting_structure": "a measured one from the Crystallography Open Database"}, "ground_state": {"method": "r²SCAN", "program": "dft", "energy_above_hull_meV_per_atom": 0, "magnetic_order": "none"}, "notes_on_the_results": {"notes": ["The same calculation in plain r²SCAN gives 829.30 eV. Part of that difference is the core's own, and alike in all of the element's crystals.", "The remaining notes are on the crystal's structure and ground state.", "Learned potentials relaxed some other structures of this formula and put them higher, and DFT didn't calculate them, so one may still be lower."]}, "run_times": {"this_property": ["HSE06 single point (22 atoms, 16 k-points): 12 s on 16 vCPUs (AMD EPYC).", "r²SCAN DFPT permittivity and Born charges with their ground state (22 atoms, 3×3×3 k-mesh, 3×3×3 k-mesh for the density and further k-points of its own for the field's response): 13 s on 16 vCPUs (AMD EPYC).", "pydefect, image-charge correction: 2 s on 4 vCPUs (AMD EPYC).", "HSE06 ΔSCF core-level binding energy from a ground state and a spin-polarised core-hole run (88 atoms, 4 k-points): 26 min on 32 vCPUs (AMD EPYC).", "r²SCAN single point (22 atoms, 16 k-points): 6 s on 4 vCPUs (AMD EPYC).", "r²SCAN ΔSCF core-level binding energy from a ground state and a spin-polarised core-hole run (88 atoms, 4 k-points): 53 s on 16 vCPUs (AMD EPYC).", "Together these used 14 vCPU-hours."]}}